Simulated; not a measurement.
{"formula": "RhPO4", "space_group": "Imma", "property": "Seebeck coefficient against doping and temperature", "of": {"carriers": "holes"}, "method": {"name": "Boltzmann equation at a constant relaxation time, on r²SCAN's bands with spin–orbit coupling", "program": "The DFT code and BoltzTraP2 26.3.1", "known_error": "In our only tests with gaps over 1 eV in r²SCAN, on three oxides and TiCoSb, whose gaps reach 2.2 eV, it fell short of all 14 measured coefficients, typically by a third. Our checks add no k-points between the lines that a note describes, so a value can occasionally be off by several times what they show, above all where many bands cross near an edge, as in a supercell."}, "notes": ["Each mass is that of one parabolic band with as many holes and the same conductivity or Seebeck coefficient.", "The values without an axis are for grains of all orientations side by side.", "While one sign of carrier conducts, the coefficient depends on how the relaxation time changes with energy, and not on its length. The second set of values has scattering in proportion to the density of states, which in doped crystals missed measurements by more, nearly always falling short, and sometimes had the wrong sign.", "Doping only moves the Fermi level in the static crystal's bands, which is crude at 10²¹ per cm³. Phonon drag and polarons are left out, and whether the crystal can be so doped or so heated isn't calculated.", "The remaining notes are on the crystal's structure and ground state.", "In our tests on compounds of Rh, Ir, Pd, Pt or Au with oxygen or a halogen, the gap in r²SCAN was typically 30 to 50% narrower than HSE06's, which may itself be too wide."], "caution": "Some of these results are doubtful; see the notes after them.", "values": {"net_doping_per_cm3": [1e+18, 1e+19, 1e+20, 1e+21], "seebeck_coefficient_microvolt_per_K": {"300 K": [674, 476, 279, 96], "600 K": [745, 546, 348, 155], "900 K": [725, 590, 392, 197]}, "seebeck_coefficient_with_scattering_by_density_of_states_microvolt_per_K": {"300 K": [628, 430, 235, 57], "600 K": [704, 506, 308, 115], "900 K": [650, 552, 355, 161]}, "seebeck_coefficient_by_axis_microvolt_per_K": {"a": {"300 K": [658, 460, 264, 91], "600 K": [738, 540, 342, 152], "900 K": [778, 589, 391, 198]}, "b": {"300 K": [677, 478, 281, 94], "600 K": [742, 543, 345, 149], "900 K": [630, 579, 382, 185]}, "c": {"300 K": [682, 484, 287, 101], "600 K": [752, 553, 355, 162], "900 K": [787, 599, 402, 207]}}, "conductivity_over_relaxation_time_1e18_per_ohm_m_s": {"300 K": [0.007, 0.07, 0.68, 5.3], "600 K": [0.0044, 0.044, 0.43, 3.6], "900 K": [0.0031, 0.03, 0.3, 2.6]}, "conductivity_over_relaxation_time_by_axis_1e18_per_ohm_m_s": {"a": {"300 K": [0.0052, 0.052, 0.5, 3.5], "600 K": [0.003, 0.03, 0.29, 2.4], "900 K": [0.0021, 0.02, 0.2, 1.8]}, "b": {"300 K": [0.0079, 0.079, 0.77, 6.1], "600 K": [0.005, 0.05, 0.49, 4.1], "900 K": [0.0036, 0.033, 0.33, 2.9]}, "c": {"300 K": [0.0078, 0.078, 0.77, 6.3], "600 K": [0.0052, 0.052, 0.51, 4.4], "900 K": [0.0038, 0.037, 0.37, 3.3]}}, "undoped_seebeck_coefficient_microvolt_per_K": {"900 K": -679}, "undoped_seebeck_coefficient_with_scattering_by_density_of_states_microvolt_per_K": {"900 K": -766}, "undoped_seebeck_coefficient_by_axis_microvolt_per_K": {"a": {"900 K": 153}, "b": {"900 K": -839}, "c": {"900 K": 66}}, "undoped_conductivity_over_relaxation_time_1e18_per_ohm_m_s": {"900 K": 0.0015}, "undoped_conductivity_over_relaxation_time_by_axis_1e18_per_ohm_m_s": {"a": {"900 K": 0.00027}, "b": {"900 K": 0.0038}, "c": {"900 K": 0.00052}}, "undoped_carriers_of_each_sign_per_cm3": {"900 K": 7.7e+16}, "fermi_level_below_the_valence_band_top_eV": {"300 K": [-0.15, -0.09, -0.02, 0.06], "600 K": [-0.35, -0.23, -0.11, 0.02], "900 K": [-0.58, -0.4, -0.22, -0.03]}, "conductivity_mass_in_electron_masses": {"300 K": [4.0, 4.1, 4.2, 5.3], "600 K": [6.4, 6.4, 6.5, 7.8], "900 K": [9.3, 9.3, 9.4, 11]}, "seebeck_mass_in_electron_masses": {"300 K": [4.0, 4.0, 4.0, 3.4], "600 K": [3.5, 3.5, 3.5, 3.2], "900 K": [3.3, 3.3, 3.3, 3.1]}, "highest_power_factor_over_relaxation_time_1e10_W_per_m_K2_s": {"300 K": 6.9, "600 K": 9.1, "900 K": 10}, "doping_at_that_power_factor_per_cm3": {"300 K": 3e+20, "600 K": 7e+20, "900 K": 1e+21}, "seebeck_coefficient_at_that_power_factor_microvolt_per_K": {"300 K": 178, "600 K": 190, "900 K": 197}, "gap_of_these_bands_eV": 1.51}, "structure": {"cell": {"a": 10.419, "b": 13.165, "c": 6.413}, "sites": [["Rh", "4a", 0, 0, 0], ["Rh", "8g", 0.25, 0.1314, 0.25], ["P", "4e", 0, 0.25, 0.0808], ["P", "8g", 0.25, 0.5758, 0.25], ["O", "8h", 0, 0.1535, 0.9522], ["O", "8i", 0.1223, 0.25, 0.2267], ["O", "16j", 0.1373, 0.0069, 0.2223], ["O", "16j", 0.2243, 0.1386, 0.5604]], "relaxed_in": "r²SCAN", "starting_structure": "a calculated one from the Materials Project"}, "ground_state": {"method": "r²SCAN", "program": "dft", "energy_above_hull_meV_per_atom": 0, "magnetic_order": "none"}, "notes_on_the_results": {"notes": ["The undoped crystal's own electrons and holes change the coefficient by 10 μV/K or more up to 10¹⁸ per cm³ at 900 K, and the second set's often at heavier doping and lower temperature too. Those values hang on the gap, and on giving electrons and holes the same relaxation time. r²SCAN usually makes a gap too narrow. HSE06 gives these bands a gap of 3.14 eV.", "The bands have a gap of 1.51 eV, against a gap of 1.51 eV without spin–orbit coupling.", "Within 0.3 eV of their top, the valence bands have maxima at a point near k = (0.37, 0.01, 0) (2 valleys), at the zone-boundary point k = (0, 1, 0) (one valley, 0.18 eV lower) and at a point near k = (0.01, 0.63, 0) (2 valleys, 0.22 eV lower). Here k is in the reciprocal axes of the conventional cell. Valleys with a barrier of under 15 meV between them count as one. Where two bands cross, the interpolation can make the crossing look like a valley.", "The sums count the calculated bands' states within 1.2 eV of the band edges, with BoltzTraP2's limit on the Fermi function's argument (fd._FD_XMAX) set to 60. For the second set, our script finds the mean squared velocity at each energy in bins of 0.005 meV, on up to eight randomly shifted k-meshes.", "BoltzTraP2 interpolated the bands from 789 k-points that symmetry leaves distinct, and misses further points near the edges by about 1 meV. The crystal's lattice planes lie up to 8.2 Å apart, so each k-point near a band edge was put on a line of 16 across the zone, at right angles to those planes. As a check, the sums were repeated with lines of half as many, with other random shifts. That changes the given tables of Seebeck coefficients and conductivities by 3% or less, with a coefficient's size taken as at least 86 μV/K and at most 500.", "The undoped values hang on the gap, and the coefficient above all on the assumption that electrons and holes have the same relaxation time. At 900 K they hold only for a perfect crystal, since a real one's defects can outnumber so few carriers. At 300 and 600 K so few carriers cross the gap that they aren't given.", "The highest power factor is sought among the dopings of 10¹⁷ to 10²¹ per cm³ that give the coefficient the carriers' own sign, and leave the Fermi level within 0.5 eV of the gap. At 900 K it is still rising at one of those limits."]}, "run_times": {"this_property": ["r²SCAN+SOC single point with band energies, 3 runs (36 atoms, 24 k-points): from 40 s (bands at 24 k-points) to 2.0 min (bands at 130 k-points) on 16 vCPUs (AMD EPYC), summing to 4.1 min.", "r²SCAN+SOC single point with band energies, 4 runs (36 atoms, 24 k-points): from 2.4 min (bands at 141 k-points) to 3.8 min (bands at 140 k-points) on 16 vCPUs (Intel Xeon), summing to 12 min.", "BoltzTraP2, band interpolation and Boltzmann transport, 2 runs (36 atoms, 26 bands): 33 s (680 irreducible k-points) and 39 s (789 irreducible k-points) on 4 vCPUs (AMD EPYC).", "BoltzTraP2, band interpolation and search for valleys (36 atoms, 26 bands, 234 irreducible k-points): 2 s on 4 vCPUs (Intel Xeon).", "Together these used 4.4 vCPU-hours."]}}